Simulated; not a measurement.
{"formula": "AlSiP3", "space_group": "Pnma", "property": "point defect", "of": {"defect": "Si vacancy"}, "method": {"name": "HSE06 supercell at one k-point, with the atoms held where r²SCAN left them after a search in PBEsol, and corrected for its size", "program": "VASP 6.6.1, with our DFT code for the band gap and the permittivities, and pydefect 0.10.1 for the correction", "known_error": "This sort of defect wasn't checked systematically, but donors' levels deeper than 0.1 eV were 0.3 eV from measured ones on average, and anion vacancies' 0.5 eV."}, "notes": ["Charges from +2 to −4 were calculated, in a supercell of 80 atoms whose images lie 11.8 Å apart. There, at one mean-value k-point, away from Γ, VASP relaxed 24 defect structures with PBEsol, and then, with r²SCAN, the best at each charge that the defect held. A relaxation stops, often at its first step in the second functional, once it is predicted to gain under 4 meV more in the first or 8 meV in the second, and that gain is counted. One that runs out of steps may have up to 50 meV left. The size correction (after Kumagai and Oba) uses a static permittivity of 15 to 22 by axis.", "VASP then ran HSE06 on six of the defect's structures and on the perfect cell, with the atoms held. Those are the states that were stable in r²SCAN or might become so, and the hybrid hasn't tested any other charge. The valence-band top is the perfect cell's highest level, moved by r²SCAN's step from its k-point to the true top, and the gap of 0.9 eV is HSE06's by our DFT code."], "caution": "Some of these results are doubtful; see the notes after them.", "structure": {"cell": {"a": 5.886, "b": 9.886, "c": 6.114}, "sites": [["Al", "4a", 0, 0, 0], ["Si", "4c", 0.0001, 0.25, 0.4378], ["P", "4c", 0.1136, 0.25, 0.0878], ["P", "8d", 0.1101, 0.0588, 0.6068]], "relaxed_in": "r²SCAN", "starting_structure": "a measured one from the Crystallography Open Database"}, "values": {"host_band_gap_eV": 0.87, "stable_charges": null, "transition_levels": [{"charges": "+2/+1", "above_valence_band_eV": 0.56, "below_conduction_band_eV": 0.31}, {"charges": "+1/-3", "above_valence_band_eV": null, "below_conduction_band_eV": null}]}, "ground_state": {"method": "r²SCAN", "program": "our DFT code", "energy_above_hull_meV_per_atom": 12, "magnetic_order": "none"}, "notes_on_the_results": {"notes": ["As the Fermi level rises through the gap, the defect's charge seems to go from +2 to +1, then −3. (+2/+1) lies 0.56 eV above the valence-band top and 0.31 eV below the conduction-band bottom. (+1/−3) isn't settled: at a charge of 0, a further electron may well be held like the one before it, but this method can't show by how much. The charge of −3 may not be stable at all, since the state at a charge of 0 may lie lower.", "Counting from the valence-band top, the study from r²SCAN's energies, in the same gap, has (+2/+1) at 0.62 eV; (+1/−4) unsettled at 0.83 eV. Not all of that study's levels are settled.", "At a charge of +1, with one unpaired electron and 51% of the atoms' spin on two Si, one P atom nearby moves 2.1 Å, into the empty site, and then has 3 P at 2.24 Å, and 6 atoms have between them formed 3 P–P bonds of 2.24 Å and 1 P–Si bond of 2.48 Å. At a charge of +2, one P atom nearby moves 2.0 Å, into the empty site, and then has 3 P at 2.23 to 2.27 Å, and 6 atoms have between them formed 3 P–P bonds of 2.23 to 2.27 Å and 1 P–Si bond of 2.41 Å. At a charge of −3, with one unpaired electron and 51% of the atoms' spin on one P, its 4 nearest P (at first 2.24 to 2.28 Å away) move about 0.05 Å inwards.", "These further numbers aren't settled. By HSE06's own states, at +2, +1, 0, −2, −3 and −4, (+1/−3) lies 0.05 eV below the conduction-band bottom, and (+1/0) lies 0.04 eV inside the conduction band. The energy of so spread an electron depends on the cell. At its one k-point, the perfect crystal's lowest empty level lies 0.56 eV above the conduction-band bottom, and the electron gains up to 0.09 eV by exchange with itself.", "At a charge of +1 and +2 it has in effect become P on Si's site beside a vacancy of P. No barrier to that change was calculated, so a plain vacancy may persist, with other levels. Only the nearest neighbours are listed, so longer bonds may be left out.", "The study in r²SCAN has these doubts, which the hybrid hasn't tested. Two or more of the vacancy's holes can bond the anions around it in many ways, and the search began from few of those. In our tests on cations' vacancies a wider one lowered some states by over 1 eV, and changed the stable charges of 25 of 38, mostly by adding a positive one low in the gap. So at the charges that hold that many holes the energy may be too high, and a stable charge or a level may be missing or wrong.", "The remaining notes are on the crystal's structure and ground state.", "At its size, the gap in r²SCAN is typically 20 to 40% too narrow, by our tests, and can be under half the real one."]}, "run_times": {"this_property": ["Our DFT code, r²SCAN single point (20 atoms, 36 k-points): 7 s on 4 vCPUs (AMD EPYC).", "Our DFT code, HSE06 single point with band energies (20 atoms, 75 k-points, bands at 6 k-points): 4.6 min on 16 vCPUs (AMD EPYC).", "Our DFT code, r²SCAN single point with band energies (20 atoms, 75 k-points, bands at 4 k-points): 11 s on 4 vCPUs (AMD EPYC).", "Our DFT code, r²SCAN DFPT Γ-point phonons, permittivity and Born charges with their ground state (20 atoms, 48 k-points, 280-point k-mesh for the density and further k-points of its own for the field's response): 88 s on 16 vCPUs (AMD EPYC).", "pydefect, finite-size charge corrections, 30 runs: 2 to 3 s each on 4 vCPUs (AMD EPYC), summing to 72 s.", "Its runs, timed or not, include those on the perfect crystal, and the semilocal search for the defect's structures."]}}